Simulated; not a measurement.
{"formula": "YCo2Ga5", "space_group": "Immm", "property": "magnetic ground state among collinear orders", "method": {"name": "r²SCAN", "program": "dft", "known_error": "On metals of V to Ni other than oxides and halides in our tests, it told rightly whether a magnet has a net moment or is an antiferromagnet in 82 of 96, made strong magnets' net moments 14% too large on average, and gave moments to 13 of 22 that have no magnetic order. Its competing phases and elements may have used any of our builds. Put on one zero, their energies agreed within 0.13 meV per atom in nine of ten, but about one magnetic run in fifty ended in another state."}, "notes": ["r²SCAN puts the magnetic metals Cr, Fe and Co too low in energy beside many of their compounds, so one that has been made can seem unstable, most of all where that element is among its competing phases.", "This is the lowest state found from 12 collinear starts."], "values": {"magnetic_order": "none", "kind_of_order_is_decided_in_this_method": true, "net_moment_μB_per_formula_unit": 0.0}, "structure": {"cell": {"a": 3.884, "b": 6.825, "c": 9.639}, "sites": [["Y", "2a", 0, 0, 0], ["Co", "4j", 0.5, 0, 0.265], ["Ga", "2d", 0.5, 0, 0.5], ["Ga", "8l", 0, 0.1956, 0.3437]], "relaxed_in": "r²SCAN", "starting_structure": "a calculated one from the Alexandria database"}, "ground_state": {"method": "r²SCAN", "program": "dft", "energy_above_hull_meV_per_atom": 70}}